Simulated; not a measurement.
{"formula": "SrGa4Al2", "space_group": "Immm", "property": "electric field gradients and quadrupole couplings", "method": {"name": "r²SCAN", "program": "dft", "known_error": "In our tests on 74 crystals, 83 quadrupole couplings of various elements lay typically 10% from the measured ones, and within 25% four times in five, though small ones can be far off."}, "notes": ["The gradients are for atoms at rest. Vzz is the tensor's principal value of largest size. A coupling is the size of eQVzz/h, for the isotope's tabulated quadrupole moment Q (Stone, IAEA, INDC(NDS)-0833, 2021). A site's number counts its element's sites in the structure's order."], "caution": "Some of these results are doubtful; see the notes after them.", "values": {"sites": {"Sr": {"Vzz_1e21_V_per_m2": 0.53, "asymmetry": 0.17, "isotope": "87Sr", "quadrupole_coupling_size_MHz": 3.91, "highest_NQR_line_MHz": 0.65}, "Ga1": {"Vzz_1e21_V_per_m2": -1.2, "asymmetry": 0.03, "isotope": "69Ga", "quadrupole_coupling_size_MHz": 4.94, "highest_NQR_line_MHz": 2.47}, "Ga2": {"Vzz_1e21_V_per_m2": -8.58, "asymmetry": 0.42, "isotope": "69Ga", "quadrupole_coupling_size_MHz": 35.5, "highest_NQR_line_MHz": 18.3}, "Al": {"Vzz_1e21_V_per_m2": -3.1, "asymmetry": 0.64, "Vzz_axis": "along c (towards a neighbouring Ga)", "isotope": "27Al", "quadrupole_coupling_size_MHz": 11.0, "highest_NQR_line_MHz": 3.09}}}, "structure": {"cell": {"a": 4.279, "b": 4.294, "c": 15.809}, "sites": [["Sr", "2a", 0, 0, 0], ["Ga", "4i", 0, 0, 0.42], ["Ga", "4j", 0.5, 0, 0.1683], ["Al", "4j", 0.5, 0, 0.3256]], "relaxed_in": "r²SCAN", "starting_structure": "a calculated one from the Alexandria database"}, "ground_state": {"method": "r²SCAN", "program": "dft", "energy_above_hull_meV_per_atom": 78, "magnetic_order": "none"}, "notes_on_the_results": {"notes": ["By Löwdin's projections, Al's p orbital along the axis of Vzz holds 0.73 electrons, and the two across it 0.56 each on average. These counts move charge from anions to cations, so they compare only between sites with like neighbours, and to about 0.03 electron. In our tests an imbalance of under 0.2 electron followed the gradient poorly.", "At Sr, Ga1 and Ga2, a coarser mesh of k-points may change the gradient by up to a quarter, or by 0.04 × 10²¹ V/m² where it is small."]}, "run_times": {"this_property": ["r²SCAN single point with electric field gradients, 2 runs (7 atoms): 7 s (1,280 k-points) and 14 s (3,087 k-points) on 16 vCPUs (AMD EPYC).", "r²SCAN single point (7 atoms, 576 k-points): 12 s on 4 vCPUs (AMD EPYC).", "Together these used 6.4 vCPU-minutes."]}}